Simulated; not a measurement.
{"formula": "Li2U4W4O25", "space_group": "C2/c", "property": "band gap", "method": {"name": "HSE06, without phonons or spin–orbit coupling, but for the values that name the coupling", "program": "dft", "known_error": ""}, "notes": ["Coordinates of k are in the reciprocal axes of the conventional cell."], "caution": "The crystal's structure or ground state is in some doubt; see the notes after the results.", "values": {"band_gap_eV": 3.88, "gap_type": "indirect", "valence_top_at": "zone-boundary point k = (0.5, 0.5, −0.5)", "conduction_bottom_at": "Γ", "least_direct_gap_eV": 3.95, "least_direct_gap_at": "zone-boundary point k = (1, 0, 0)", "band_gap_with_spin_orbit_eV": 3.51}, "structure": {"cell": {"a": 14.016, "b": 6.353, "c": 22.274, "beta": 98.95}, "sites": [["Li", "8f", 0.108, 0.461, 0.446], ["U", "4a", 0, 0, 0], ["U", "4e", 0, 0.0458, 0.25], ["U", "8f", 0.2072, 0.0458, 0.6556], ["W", "8f", 0.0807, 0.5033, 0.1873], ["W", "8f", 0.2203, 0.0063, 0.9125], ["O", "4e", 0, 0.4379, 0.25], ["O", "8f", 0.0095, 0.4824, 0.8739], ["O", "8f", 0.0151, 0.2724, 0.4822], ["O", "8f", 0.0875, 0.2103, 0.7124], ["O", "8f", 0.0912, 0.0407, 0.3168], ["O", "8f", 0.1074, 0.2105, 0.1906], ["O", "8f", 0.1128, 0.0461, 0.5867], ["O", "8f", 0.1131, 0.0747, 0.9443], ["O", "8f", 0.189, 0.4282, 0.6509], ["O", "8f", 0.1924, 0.4814, 0.0241], ["O", "8f", 0.1985, 0.2834, 0.4024], ["O", "8f", 0.2042, 0.4608, 0.275], ["O", "8f", 0.23, 0.2679, 0.8752]], "relaxed_in": "r²SCAN", "starting_structure": "a measured one from the Crystallography Open Database"}, "ground_state": {"method": "r²SCAN", "program": "dft", "energy_above_hull_meV_per_atom": 0, "band_gap_eV": 2.42, "band_gap_with_spin_orbit_eV": 2.05, "magnetic_order": "none"}, "notes_on_the_results": {"notes": ["A uranyl group also absorbs light from about 2.5 eV (Skrodzki et al., 2018, Sci. Rep. 8, 11629), by an excitation within the group, which a band gap leaves out.", "HSE06 with spin–orbit coupling gave no result. By the plan of the DFT code, the quick way to the hybrid's levels with spin–orbit coupling needs more memory than this cell's run had here, and no run with more gave a result. Another build or program may need far less.", "The gap with spin–orbit coupling is HSE06's, less the 0.37 eV that the coupling takes from the gap in r²SCAN on this structure.", "The remaining notes are on the crystal's structure and ground state.", "The ground state's band edges weren't searched for again with spin–orbit coupling, so its gap with that may be too wide."]}, "run_times": {"this_property": ["HSE06 single point with band energies, 2 runs (70 atoms, 9 k-points): 3.7 min (bands at 2 k-points) and 10 min (bands at 6 k-points) on 32 vCPUs (AMD EPYC).", "The DFT code, check of an input that wasn't run, unfinished: 54 s on 32 vCPUs (AMD EPYC).", "r²SCAN+SOC single point with band energies (70 atoms, 12 k-points, with a search for the band edges over many further k-points): 88 s on 16 vCPUs (AMD EPYC).", "Together these used 8.2 vCPU-hours.", "Of these, the runs added for a study of the band edges with spin–orbit coupling (methods run: r²SCAN+SOC) used 23 vCPU-minutes.", "A calculation may also rest on runs that weren't added for it."]}}